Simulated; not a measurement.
{"formula": "C13H20O7", "space_group": "P2_1", "property": "orbital make-up of the electronic states", "method": {"name": "r²SCAN+rVV10, with Löwdin's projections of the states", "program": "our DFT code", "known_error": "In our tests on 61 crystals, our DFT code and VASP agreed within 0.05 eV on a centre and 1 point on a share nine times in ten, but another choice of orbitals often changes a share by 10 to 60% of itself, and typically moves a centre by 0.1 eV, or by 0.3 for an early metal's d and 0.7 for a metal's p."}, "notes": ["Our DFT code projects the states on free atoms' orbitals, made orthogonal by Löwdin's method, and our own script averages over energy, so counts and shares are approximate.", "A shell's centre is the mean energy of the middle 80% of its filled states, over all its element's atoms, and its marks are the means around their 10% and 90% points. Its count includes its share of the bonds, so a formally empty shell has one too.", "Energies are from the valence-band top, and states are counted down to −12 eV. A shell may have gaps between its marks, so its centre is a mean and needn't be a level. Weight in a distant band can pull a mark far out, and the centre too.", "The shares of the highest filled and the lowest empty state are means over any states that are degenerate with them. Those within 0.3 eV can differ, since a flatter band nearby can outweigh that state.", "The rest of the states lies in shells that aren't named, such as most elements' outer s, or in no orbital, as between the atoms.", "The remaining notes are on the crystal's structure and ground state.", "In a crystal of molecules, the gap in r²SCAN+rVV10 was typically 35 to 45% narrower than by G₀W₀ in our tests."], "caution": "Some of these results are doubtful; see the notes after them.", "values": {"filled_shells": {"C 2p": {"electrons_per_atom": 2.7, "centre_eV": -4.78, "lower_mark_eV": -8.5, "upper_mark_eV": -1.4}, "H 1s": {"electrons_per_atom": 0.7, "centre_eV": -5.04, "lower_mark_eV": -10.4, "upper_mark_eV": -1.2}, "O 2p": {"electrons_per_atom": 4.5, "centre_eV": -3.27, "lower_mark_eV": -7.9, "upper_mark_eV": -0.3}}, "shares_within_0.3_eV_of_the_valence_band_top_percent": {"O 2p": 67, "C 2p": 18, "H 1s": 12, "the rest": 2}, "shares_within_0.3_eV_of_the_conduction_band_bottom_percent": {"C 2p": 83, "O 2p": 4, "H 1s": 3, "the rest": 10}, "shares_of_the_highest_filled_state_percent": {"O 2p": 57, "C 2p": 26, "H 1s": 14, "the rest": 3}, "shares_of_the_lowest_empty_state_percent": {"C 2p": 80, "O 2p": 6, "H 1s": 3, "the rest": 11}}, "structure": {"cell": {"a": 7.497, "b": 9.901, "c": 9.104, "beta": 103.03}, "sites": [["C", "2a", 0.0378, 0, 0.2427], ["C", "2a", 0.0435, 0.6775, 0.6126], ["C", "2a", 0.1275, 0.5458, 0.207], ["C", "2a", 0.1935, 0.2927, 0.5524], ["C", "2a", 0.2455, 0.6948, 0.6873], ["C", "2a", 0.2591, 0.2159, -0.0023], ["C", "2a", 0.2726, 0.8065, 0.8074], ["C", "2a", 0.3545, 0.7454, 0.5761], ["C", "2a", 0.3588, 0.695, 0.1732], ["C", "2a", 0.3758, 0.8944, 0.6069], ["C", "2a", 0.4234, 0.7742, 0.9465], ["C", "2a", 0.421, 0.8388, 0.191], ["C", "2a", 0.4563, 0.8838, 0.0635], ["H", "2a", -0.0021, 0.5467, 0.2419], ["H", "2a", 0.0269, 0.6005, 0.5224], ["H", "2a", 0.0796, 0.9348, 0.3416], ["H", "2a", 0.1044, 0.4775, 0.8132], ["H", "2a", 0.1245, 0.9796, 0.1644], ["H", "2a", 0.1099, 0.495, 0.0978], ["H", "2a", 0.1469, 0.8291, 0.8438], ["H", "2a", 0.1558, 0.1873, 0.0586], ["H", "2a", 0.174, 0.2522, 0.6598], ["H", "2a", 0.2296, 0.4912, 0.2909], ["H", "2a", 0.2493, 0.3945, 0.5694], ["H", "2a", 0.2142, 0.307, 0.9322], ["H", "2a", 0.2881, 0.2278, 0.5099], ["H", "2a", 0.2871, 0.7287, 0.4581], ["H", "2a", 0.2786, 0.1349, 0.9209], ["H", "2a", 0.2986, 0.5993, 0.7386], ["H", "2a", 0.4309, 0.8939, 0.2955], ["H", "2a", 0.449, 0.6241, 0.2481], ["H", "2a", 0.4906, 0.7004, 0.5965], ["H", "2a", 0.504, 0.983, 0.0402], ["O", "2a", 0.0222, 0.3022, 0.4465], ["O", "2a", 0.0602, 0.1384, 0.2829], ["O", "2a", 0.181, 0.6834, 0.1966], ["O", "2a", 0.3238, 0.9262, 0.7356], ["O", "2a", 0.3636, 0.6613, 0.0209], ["O", "2a", 0.4313, 0.9802, 0.5342], ["O", "2a", 0.4228, 0.2396, 0.1092]], "relaxed_in": "r²SCAN+rVV10", "starting_structure": "a measured one from the Crystallography Open Database"}, "ground_state": {"method": "r²SCAN+rVV10", "program": "our DFT code", "energy_above_hull_meV_per_atom": 240, "magnetic_order": "none"}, "notes_on_the_results": {"notes": ["What a shell has below the lowest energy that is counted, as in the 2s bands of N, O and F, is left out, so its count can be short. That limit may run through a band here, so the marks and centres of H 1s may depend on it.", "The remaining notes are on the crystal's structure and ground state.", "Its volume ends 6% smaller than in the measured structure from which it began. The calculation leaves out thermal and zero-point expansion."]}, "run_times": {"this_property": ["Our DFT code, r²SCAN+rVV10 single point with density of states (80 atoms, 36 k-points, 336-point k-mesh for the density of states): 3.8 min on 16 vCPUs (AMD EPYC)."]}}